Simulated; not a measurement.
{"formula": "BaRh3Si2", "space_group": "Imma", "property": "plasma frequency and Fermi velocity", "method": {"name": "r²SCAN", "program": "The DFT code and BoltzTraP2 26.3.1", "known_error": "In our tests on 28 metals, its plasma frequencies missed the measured ones by 13% in the median and were mostly too high, most of all in the magnets Fe and FeSn, at 1.7 and 2.6 times the measured."}, "notes": ["BoltzTraP2 interpolated the bands from 188 irreducible k-points. The sums over the Fermi surface are at 300 K, without spin–orbit coupling. The plasma frequency is Drude's, unscreened. All electrons are taken to have one mean free path λ, which isn't calculated. Correlations that make electrons heavier are left out."], "caution": "The crystal's structure or ground state is in some doubt; see the notes after the results.", "structure": {"cell": {"a": 7.026, "b": 10.118, "c": 5.785}, "sites": [["Ba", "4e", 0, 0.25, 0.7236], ["Rh", "4c", 0.25, 0.25, 0.25], ["Rh", "8f", 0.2814, 0, 0], ["Si", "8h", 0, 0.077, 0.2053]], "relaxed_in": "r²SCAN", "starting_structure": "a calculated one, made by putting other elements into a structure from the Materials Project or the Crystallography Open Database and relaxing it with the learned potential PET-OMat"}, "values": {"plasma_frequency_eV": 3.78, "rms_fermi_velocity_1e5_m_per_s": 5.39, "resistivity_times_mean_free_path_1e-16_ohm_m2": 19.6, "lowest_plasma_frequency_eV": 2.39, "highest_plasma_frequency_eV": 5.51, "resistivity_times_mean_free_path_along_best_axis_1e-16_ohm_m2": 9.51, "resistivity_times_mean_free_path_along_worst_axis_1e-16_ohm_m2": 44.6}, "ground_state": {"method": "r²SCAN", "program": "dft", "energy_above_hull_meV_per_atom": 0, "magnetic_order": "none"}, "notes_on_the_results": {"notes": ["The plasma frequency is 5.51 eV along a, 2.62 along b and 2.39 along c, with a root mean square of 3.78. On their own k-mesh, these sums have 0.32 states per eV and atom at the Fermi level.", "The resistivity times λ is 9.51 × 10⁻¹⁶ Ω m² along a, 39.0 along b and 44.6 along c, with a harmonic mean of 19.6.", "The remaining notes are on the crystal's structure and ground state.", "Learned potentials relaxed some other structures of this formula and put them higher, and DFT didn't calculate them, so one may still be lower."]}, "run_times": {"this_property": ["r²SCAN single point with band energies, 3 runs (12 atoms, 240 k-points): from 9 s (bands at 72 k-points) to 23 s (bands at 320 k-points) on 16 vCPUs (AMD EPYC), summing to 45 s.", "BoltzTraP2, band interpolation and Boltzmann transport, 2 runs (12 atoms, 6 bands): 7 s (72 irreducible k-points) and 8 s (188 irreducible k-points) on 4 vCPUs (AMD EPYC).", "Together these used 13 vCPU-minutes."]}}